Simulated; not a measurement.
{"formula": "Ba3Sr2Bi3", "space_group": "P6_3/mcm", "property": "band gap and magnetic moments under pressure", "method": {"name": "r²SCAN+rVV10, from cells of slightly less and more volume with the shape and atoms relaxed, at 0 K", "program": "dft", "known_error": "In our tests of r²SCAN on nine mostly stiff crystals without moments, the gap's dE/d ln V was on average 1.0 eV from the measured one and its dE/dP 7 meV per GPa, though a soft crystal's error per GPa can be many times that, and those tests say nothing of a magnet's slopes."}, "notes": ["The remaining notes are on the crystal's structure and ground state.", "Without spin–orbit coupling, the gap in r²SCAN+rVV10 of a compound of Pb, Bi or Po can be far wider than the real one, as it is in PbTe and Bi₂Te₃.", "r²SCAN+rVV10 can choose the wrong magnetic order, or give one to a crystal that really has none."], "caution": "Some of these results are doubtful; see the notes after them.", "structure": {"cell": {"a": 10.012, "c": 7.621}, "sites": [["Ba", "6g", 0.2534, 0, 0.25], ["Sr", "4d", "1/3", "2/3", 0], ["Bi", "6g", 0.6061, 0, 0.25]], "relaxed_in": "r²SCAN+rVV10", "starting_structure": "a calculated one from the Alexandria database"}, "values": {"gap_slope_with_pressure_meV_per_GPa": null, "gap_slope_with_log_volume_eV": null, "least_direct_gap_slope_with_log_volume_eV": null, "log_moment_slope_with_log_volume": 0.02, "hydrostatic_bulk_modulus_GPa": 27.2}, "ground_state": {"method": "r²SCAN+rVV10", "program": "dft", "energy_above_hull_meV_per_atom": 8, "band_gap_eV": 0.06, "band_gap_with_spin_orbit_eV": 0.0, "magnetic_order": "ferromagnetic", "kind_of_order_is_decided_in_this_method": false}, "notes_on_the_results": {"notes": ["With 1% less and more volume (steps of 0.01 in ln V), and the shape and atoms relaxed, in the same magnetic order, the pressure changes by +0.28 and −0.27 GPa, which is a bulk modulus of 27.2 GPa. Each 1% of volume changes a by 0.25% and c by 0.50%.", "The r²SCAN+rVV10 gap falls under 0.05 eV, which counts as none, when stretched, so no slope is given. From the squeezed cell to the stretched one, the conduction bands begin 0.072, 0.062 and 0.049 eV above the top of the valence bands.", "The integral of the spin density's size, which is 0.13 μB per atom, changes by −0.02% when squeezed and by +0.01% when stretched, so d ln m/d ln V is 0.02. The net moment doesn't change.", "Spin–orbit coupling closes the gap in r²SCAN+rVV10, so these values, which leave it out, may be far off.", "The remaining notes are on the crystal's structure and ground state.", "The magnetic order is undecided, since a rougher run with opposed spins, which are slight within the atomic spheres, ended near or below parallel spins and wasn't followed up. DFT often gives a metal weak moments that the real one lacks, so this one's may not be real."]}, "run_times": {"this_property": ["r²SCAN+rVV10 relaxation in a fixed cell, 5 runs (16 atoms, 175 k-points, spin-polarised): from 22 s (1 step) to 55 s (3 steps) on 16 vCPUs (AMD EPYC), summing to 3.1 min.", "r²SCAN+rVV10 single point with band energies, 2 runs (16 atoms, 175 k-points, bands at 64 k-points, spin-polarised): 41 to 51 s each on 16 vCPUs (AMD EPYC).", "Together these used 75 vCPU-minutes."]}}